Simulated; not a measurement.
{"formula": "BaSnO3", "space_group": "Pm-3m", "property": "sound speeds, the Debye temperature, and rough estimates of the thermal conductivity", "method": {"name": "Christoffel's equation for sound, starting from the crystal as relaxed in optB86b-vdW", "program": "VASP 6.6.1", "run_in": "optB86b-vdW", "by_quantity": ["Debye temperature, longitudinal speed of sound, transverse speed of sound: optB86b-vdW, from the elastic constants"], "in_general": "The elastic constants, from strained cells in the ground state's own method, give the speeds and the Debye temperature. Cahill's model gives the conductivity of a glass, and Slack's formula a rough one for the crystal, with no scattering calculated and the anharmonicity guessed from Poisson's ratio. In our test on 51 measured crystals, with r²SCAN's elastic constants, Slack's was typically off by a factor of 2.6, either way. The ground state's own program gives the stresses. Our own scripts fit the elastic constants to them, and apply the published formulas."}, "structure": {"cell": {"a": 4.143}, "sites": [["Ba", "1a", 0, 0, 0], ["Sn", "1b", 0.5, 0.5, 0.5], ["O", "3c", 0, 0.5, 0.5]], "relaxed_in": "optB86b-vdW", "starting_structure": "a measured one from the Crystallography Open Database"}, "values": {"longitudinal_sound_speed_of_a_polycrystal_in_km/s": 6.21, "shear_sound_speed_of_a_polycrystal_in_km/s": 3.68, "Debye_mean_of_the_sound_speeds_in_km/s": 4.07, "highest_sound_speed_in_any_direction_in_km/s": 6.23, "lowest_sound_speed_in_any_direction_in_km/s": 3.67, "acoustic_impedance_of_a_polycrystal_in_MRayl": 44.1, "Debye_temperature_from_the_elastic_constants_in_K": 501, "least_lattice_thermal_conductivity_at_300_K_by_Cahill's_model_in_W/(m_K)": 1.09, "lattice_thermal_conductivity_at_300_K_by_Slack's_formula_in_W/(m_K)": 34.3}, "notes_on_the_results": {"notes": ["Sound, from the elastic constants by VASP's optB86b-vdW: in a polycrystal 6.21 km/s lengthwise and 3.68 in shear, from a bulk modulus of 146 GPa, a shear modulus of 96.0 GPa and a density of 7.10 g/cm³. Its acoustic impedance is 44.1 MRayl.", "The three waves' speeds in km/s are 6.23, 3.67 and 3.67 along a. Over all directions they range from 3.67 to 6.23.", "Debye temperature: 501 K, from a mean speed of 4.07 km/s, which is over the single crystal's directions and weights the slowest waves most.", "Cahill's model gives 1.09 W/(m K) at 300 K for the conductivity that its lattice would have as a glass, which is roughly the least that it could have.", "Slack's formula gives 34 W/(m K) at 300 K, for 5 atoms in the primitive cell and a Grüneisen parameter of 1.41, which is only guessed from Poisson's ratio, 0.23. No scattering of phonons was calculated."]}, "run_times": {"this_calculation": ["The learned potential PET-OMat, finite-difference Hessian to precondition DFT's relaxation, 2 runs (5 atoms): 1 s each on 4 vCPUs (AMD EPYC).", "VASP, optB86b-vdW relaxation in a fixed cell for the elastic constants, 2 runs (5 atoms, 686 k-points, 1 step): 73 to 74 s each on 16 vCPUs (AMD EPYC).", "Together these used 39 vCPU-minutes."]}}